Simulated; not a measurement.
{"fragment": "CH3O", "formula": "CH3O", "covered_by": "tmm*, 3 in the cell, or 2.9 a nm²", "abbreviations": {"tmm": "trimethylenemethane, C4H6"}, "face": "Ru(0001)", "about": "Part of a network of reactions for the thermal atomic layer deposition of Ru on itself. The slab was cut from the crystal at rev-vdW-DF2's lattice (a = 2.711, c = 4.276 Å), and is 6.4 Å thick, with its lowest 50% of atoms held. In rev-vdW-DF2's tests of this slab with Cl, CO and an adatom, a finer k-mesh than the energies' moved an energy of adsorption by up to 0.01 eV (0.5%), a wider cell (where the site was the same) by 0.01 eV (0.6%), and more held layers by 0.07 eV (3.3%), where the percentages are of those energies' mean size.", "method": "Plane-wave PAW DFT in our DFT code. rev-vdW-DF2 made the structures and vibrations, from starts that learned potentials proposed, and r²SCAN+rVV10, optB88-vdW and RPBE are single points on those structures. optB88-vdW is close kin to rev-vdW-DF2, so their agreement shows little. RPBE has no dispersion, so it binds large fragments too weakly, to the slab and to each other. A star marks what is adsorbed. Energies are electronic, with no zero-point energy unless they say so. PET-MAD ran with D3 dispersion. The slab is Ru64, with its lowest 32 atoms held, in a cell of 1.02 nm² by 22.5 Å, with a dipole correction. Its k-mesh is 2×2 shifted for structures and 3×3 shifted for energies, which are extrapolated from a Gaussian smearing of 0.2 eV. Each energy had a search for lower electronic states. rev-vdW-DF2's also tested for a magnet, and the other methods have spin only where it found one. In a bond or a structure the slab's atoms are marked (s) and the layer's (l), and z is from the slab's highest atom under the layer alone. Atoms count as bonded within 1.22 times the sum of their covalent radii plus 0.1 Å, and hollows of different stacking aren't told apart. Wavenumbers are with the slab held still, so by the reduced mass the stretch of a bond to one of its atoms is too low, by up to about half where that atom is much the lighter. The layer is held still too, so the stretch of a heavy atom's bond to one of its light atoms can be several times too low. The layer's copies are spectators, and whatever the equation names is added to them. Every structure has that same count, which stay whole on the slab but are arranged anew, and its energy is taken against the layer alone, as its own search arranged it, which needn't be the lowest way. What is added can squeeze the spectators into the rest of a small cell, which can cost more than on a wide face at this coverage. Only a metal atom that is added, bare or in a complex, may bond to spectators, and not if one of its ligands is their like. Any other bond to one counts as another species, and so as another step. Whether such a layer would form, or last at a process's temperature, isn't tested here.", "the_layer_alone_in_rev-vdW-DF2": {"copies_by_their_bonds": {"C to 1 Ru (×3)": 2, "C to 1 Ru (×4)": 1}}, "known_errors": ["Against 9 binding energies of H, O and small molecules on Ru, Rh and Ir, derived from measurements, the mean absolute error was 0.33 eV (29% of the mean size) in rev-vdW-DF2, 0.49 (43%) in r²SCAN+rVV10, 0.33 (29%) in optB88-vdW and 0.29 (25%) in RPBE. In rev-vdW-DF2, all of them were too strong. RPBE's error is mostly that of NH₃ and two alkanes, which it binds too weakly or not at all. In rev-vdW-DF2, 7 differences between them of over 0.2 eV (0.61 on average) were 25% off, and 100% had the right sign. So rev-vdW-DF2 missed our pass mark (0.2 eV and 25%, with differences under 50% off and 85% right in sign). Trends between faces are barely tested. No measured case had a halogen, a precursor or a large ligand, or was on Mo or a compound.", "That check is of clean faces. Among spectators only two values were checked, water's binding among O on Ru and CO's barrier to burning among O on Rh (with 0.44 of a layer, against the measured 0.5), and the mean absolute error was 0.18 eV (20% of the mean size) in rev-vdW-DF2, 0.33 (37%) in r²SCAN+rVV10, 0.18 (21%) in optB88-vdW and 0.27 (30%) in RPBE. These are too few for a pass.", "A lower arrangement may exist. A fragment that is no step's reactant has seldom had such a start.", "Of 161 random states and tops on covered faces, a search twice as long from another seed found one lower by over 0.1 eV for 29 (18%), by 1.12 eV at most, and only a higher one for 25. It found one for 1 of the 2 that had none.", "In 14 random cases with no spin in the narrower cells, VASP's r²SCAN+rVV10 gave the saddles' heights over their two ends within 0.008 eV of this program's on average (1.0% of their mean size), and 0.04 eV at worst."], "search": "The learned potential PET-MAD relaxed 72 starts, and then 32 changes to the lowest. Some were set aside, as it bonded to a spectator (4 starts); a spectator broke up (1 start). Another learned potential relaxed the lowest again. DFT relaxed 5 of the proposed structures.", "reaction": "CH4(g) + H2O(g) → CH3O* + 1.5 H2(g)", "its_energy_eV": {"covered": {"rev-vdW-DF2": 0.83, "r²SCAN+rVV10": 0.78, "optB88-vdW": 0.77, "RPBE": 2.07, "range": "1.30 eV, 117% of their mean size (0.06 eV without RPBE)", "signs": "agree"}, "clean": {"rev-vdW-DF2": 0.34, "r²SCAN+rVV10": 0.32, "optB88-vdW": 0.28, "RPBE": 1.18}}, "rise_from_the_clean_face_eV": {"rev-vdW-DF2": 0.49, "r²SCAN+rVV10": 0.46, "optB88-vdW": 0.49, "RPBE": 0.89, "range": "0.43 eV, 74% of their mean size (0.03 eV without RPBE)", "signs": "agree"}, "in_rev-vdW-DF2": {"bonded": "O to 2 Ru", "bonded_on_the_clean_face": "O to 3 Ru", "bonds_to_the_slab_Å": {"O5–Ru(s)": [2.15, 2.2]}, "own_bonds_Å": {"C1–H2": 1.1, "C1–H3": 1.1, "C1–H4": 1.1, "C1–O5": 1.42}, "bader_charge_e": -0.53, "bader_charges_e": {"C1": 0.48, "H2": 0.0, "H3": 0.01, "H4": 0.01, "O5": -1.04}, "work_function_eV": {"the_layer_alone": 4.04, "with_it": 3.92}, "wavenumbers_cm-1": "113 183 202 225 310 327 972 1108 1120 1399 1429 1434 2891 2954 2964", "to_the_nearest_spectators_Å": ["H4–H(l) 1.90", "O5–H(l) 2.42", "C1–H(l) 2.44"], "structure_Å": "C1 0.00 0.00 2.95; H2 0.99 0.49 2.99; H3 -0.74 0.63 3.47; H4 0.07 -0.96 3.48; O5 -0.40 -0.21 1.60; Ru(s) 0.68 -1.05 -0.07; Ru(s) -0.64 1.21 -0.06; H(l) -0.60 -2.44 2.50; H(l) -2.61 0.31 2.43; H(l) -0.06 2.39 2.42"}, "run_times": ["a search for a fragment's layers with the learned potential PET-MAD (124 atoms): 1,843 s on 16 vCPUs (AMD EPYC).", "anneals by molecular dynamics, and relaxations with a learned potential, and not DFT (94 atoms): 102 s on one shared H100.", "relaxations with a learned potential, and not DFT, 2 runs (94 to 99 atoms): 1 s each on one shared H100.", "rev-vdW-DF2 relaxation of a slab in our DFT code, 9 runs (94 to 99 atoms): 94 to 294 s each on 16 vCPUs (AMD EPYC, Intel Xeon).", "rev-vdW-DF2 single point on a slab in our DFT code, with a search for lower electronic states, 5 runs (94 to 99 atoms): 39 to 382 s each on 16 vCPUs (AMD EPYC, Intel Xeon).", "a search for a fragment's poses with the learned potential PET-MAD (69 atoms): 95 s on 16 vCPUs (AMD EPYC).", "a search for a fragment's poses among spectators with the learned potential PET-MAD (99 atoms): 478 s on 16 vCPUs (AMD EPYC).", "r²SCAN+rVV10 single point on a slab in our DFT code, with a search for lower electronic states, 2 runs (94 to 99 atoms): 236 to 462 s each on 16 vCPUs (Intel Xeon).", "optB88-vdW single point on a slab in our DFT code, with a search for lower electronic states, 2 runs (94 to 99 atoms): 46 to 66 s each on 16 vCPUs (AMD EPYC, Intel Xeon).", "RPBE single point on a slab in our DFT code, with a search for lower electronic states, 2 runs (94 to 99 atoms): 52 to 59 s each on 16 vCPUs (Intel Xeon).", "rev-vdW-DF2 force constants of an adsorbate by finite differences in our DFT code (99 atoms): 489 s on 16 vCPUs (AMD EPYC)."]}